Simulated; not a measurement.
{"formula": "Fr2CoF6", "space_group": "Fm-3m", "property": "magnetic ground state among collinear orders", "method": {"name": "r²SCAN+U (U = 2.3 eV on Co)", "program": "dft", "known_error": "On oxides and halides with a U in our tests, it told rightly whether a magnet has a net moment or is an antiferromagnet in 158 of 184, missed measured ordered moments by 0.3 μB on average, and gave an order to 10 of 11 that really have none."}, "notes": ["The moments are spins alone, and a site's is that within a sphere whose radius is about 0.4 of its atom's shortest bond.", "The values with spin–orbit coupling rest on a further run, with no atom moved and the spins started along c. All the others leave it out.", "Nearly all the compounds of Fr from which the hull is built are copies of like elements' compounds, so a missing competing phase is likelier than usual.", "In our tests on five chlorides and bromides, the gap in r²SCAN with a U was up to 1.5 eV too narrow. We have tested no fluoride, whose gap may be several eV too narrow.", "With spin–orbit coupling a gap in r²SCAN+U is usually too narrow, so it needn't be nearer the real one than the gap without."], "caution": "Some of these results are doubtful; see the notes after them.", "values": {"magnetic_order": "ferromagnetic", "kind_of_order_is_decided_in_this_method": false, "net_moment_μB_per_formula_unit": 1.0, "magnetisation_T": 0.062, "site_moments_μB": {"Co": 0.91}, "with_spin_orbit": {"sizes_of_spin_moments_μB": {"Co": 0.91}, "net_spin_moment_μB_per_formula_unit": 1.0}, "without_it_on_the_same_k_points": {"sizes_of_spin_moments_μB": {"Co": 0.91}, "net_spin_moment_μB_per_formula_unit": 1.0}, "list_of_orders": [{"order": "spins opposed in 2/3 of the Co–Co pairs at 6.44 Å", "energy_meV_per_magnetic_atom": -0.1}, {"order": "spins opposed in half of the Co–Co pairs at 6.44 Å", "energy_meV_per_magnetic_atom": -0.1}, {"order": "parallel spins", "energy_meV_per_magnetic_atom": 0}, {"order": "no moments", "energy_meV_per_magnetic_atom": 856}]}, "structure": {"cell": {"a": 9.108}, "sites": [["Fr", "8c", 0.25, 0.25, 0.25], ["Co", "4a", 0, 0, 0], ["F", "24e", 0.1968, 0, 0]], "relaxed_in": "r²SCAN+U (U = 2.3 eV on Co)", "starting_structure": "a guess, made by putting other elements into another crystal's structure, with its cell estimated from like compounds, by learned potentials and a fit to DFT's volumes"}, "ground_state": {"method": "r²SCAN+U", "program": "dft", "energy_above_hull_meV_per_atom": 0}, "notes_on_the_results": {"notes": ["By their coarse meshes of k-points, the list's energies can be several meV off.", "The lowest orders that were compared lie within 1 meV per magnetic atom of each other, so in this method the crystal would order only below about 10 K, if at all, unless other pairs of spins couple more strongly.", "The magnetic order is undecided, since the lowest states are too close to rank with confidence. One of them has opposed spins and no net moment, and the values are for another.", "No state is clearly lower than this one, of those found from eight collinear starts. The list's distances and energies, per Co, are from rougher runs with fewer k-points, on the structure relaxed from parallel spins. With the full k-points, and relaxed only where that promised a gain, the best other state lies 0.1 meV per Co lower. That is so slight that parallel spins are shown by convention. The gap depends on the order: in r²SCAN+U and on the same k-points, another state, with opposed spins and no net moment, has a gap that is 0.08 eV wider. In the list, the state at +856 is a metal.", "The electrons with a U may settle in several states, and this is the lowest that a search found in this cell. The orbitals with a U have less symmetry than the starting structure, and the atoms were free to follow. With parallel spins, the high-spin state, with moments of up to 3.4 μB, lies 56 meV per atom higher."]}}